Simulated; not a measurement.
{"series": "Ions by the loss of CO from M(CO)4, in the gas", "what_changes": "the central atom, M", "about": "These values are gathered from the members' own records, and the series may have further members that aren't given here. A pair of members is compared in the methods that have both. The methods disagree on it if two put it in opposite orders, each by more than any stated margin, and it's otherwise too close to tell if one is within that margin. Signs are counted likewise. A percentage is null where the mean size is within the margin. Agreement between methods doesn't show that they're right.", "quantities": [{"quantity": "the threshold at 0 K of dissociative ionisation, in eV", "methods_and_checks": ["A threshold is the least energy that an electron has to bring for the parts at rest, with no barrier or resonance calculated, and a negative one means that the step gives out energy. Single points in PySCF, in a triple-zeta basis with diffuse functions (quadruple zeta for CCSD(T)), on ωB97X-D3(BJ) structures, with a shared spin–orbit shift and, unless the value is vertical, zero-point energy. A member may never have been made. Each ion has the lowest form that any start reached. Other isomers weren't searched for, and may lie lower. The check that follows covers only the members that are marked as within it. On 16 measured thresholds of dissociative ionisation (of halomethanes, three hydrides and three carbonyls), ωB97M-V is off by a mean of 0.25 eV (2.1%), which passes the limit of 3% that was set beforehand, as do its trends."], "members": [{"member": "e⁻ + Cr(CO)4 → Cr(CO)3⁺ + CO + 2 e⁻", "note": "It's within the check. ωB97M-V is 0.91 eV from CCSD(T) for this value, so the main value is unsure. CCSD(T) is unsure, since its triples move it by 1.67 eV for this value.", "ωB97M-V": 6.97, "PBE0-D3(BJ)": 7.68, "r²SCAN-D4": 8.61, "B2GP-PLYP-D3(BJ)": 8.65, "CCSD(T)": 7.88}, {"member": "e⁻ + W(CO)4 → W(CO)3⁺ + CO + 2 e⁻", "ωB97M-V": 9.57, "PBE0-D3(BJ)": 10.14, "r²SCAN-D4": 10.32, "B2GP-PLYP-D3(BJ)": 10.2, "CCSD(T)": 9.87}, {"member": "e⁻ + Mn(CO)4 → Mn(CO)3⁺ + CO + 2 e⁻", "note": "ωB97M-V is 0.74 eV from CCSD(T) for this value, so the main value is unsure. CCSD(T) is unsure, since its triples move it by 1.48 eV for this value. Its own record has more doubts.", "ωB97M-V": 7.28, "PBE0-D3(BJ)": 7.96, "r²SCAN-D4": 8.97, "B2GP-PLYP-D3(BJ)": 8.64, "CCSD(T)": 8.02}, {"member": "e⁻ + Fe(CO)4 → Fe(CO)3⁺ + CO + 2 e⁻", "note": "The methods disagree on the spin of Fe(CO)4: the singlet is lower in B2GP-PLYP-D3(BJ), by up to 1.11 eV. The relaxed Fe(CO)4 is taken as the triplet in every method. ωB97M-V is 0.87 eV from CCSD(T) for this value, so the main value is unsure. Its own record has more doubts.", "ωB97M-V": 7.89, "PBE0-D3(BJ)": 8.49, "r²SCAN-D4": 9.51, "B2GP-PLYP-D3(BJ)": 8.96, "CCSD(T)": 8.76}, {"member": "e⁻ + Ru(CO)4 → Ru(CO)3⁺ + CO + 2 e⁻", "note": "ωB97M-V is 0.44 eV from CCSD(T) for this value, so the main value is unsure. CCSD(T) is unsure, since its triples move it by 0.66 eV for this value.", "ωB97M-V": 8.77, "PBE0-D3(BJ)": 9.29, "r²SCAN-D4": 9.58, "B2GP-PLYP-D3(BJ)": 9.61, "CCSD(T)": 9.2}, {"member": "e⁻ + Co(CO)4 → Co(CO)3⁺ + CO + 2 e⁻", "note": "ωB97M-V lies 0.55 eV outside the other functionals' range for this value, so the main value is unsure. In smaller compounds of transition metals where it did so, CCSD(T) usually lay towards the others. In the reference determinant of B2GP-PLYP-D3(BJ), Co(CO)4 is a mixture of spins (⟨S²⟩ is 1.35, against 0.75 for a pure doublet), which makes B2GP-PLYP-D3(BJ) less sure.", "ωB97M-V": 7.93, "PBE0-D3(BJ)": 8.47, "r²SCAN-D4": 9.37, "B2GP-PLYP-D3(BJ)": 8.74}, {"member": "e⁻ + Rh(CO)4 → Rh(CO)3⁺ + CO + 2 e⁻", "note": "ωB97M-V lies 0.47 eV outside the other functionals' range for this value, so the main value is unsure. In smaller compounds of transition metals where it did so, CCSD(T) usually lay towards the others.", "ωB97M-V": 8.1, "PBE0-D3(BJ)": 8.56, "r²SCAN-D4": 8.91, "B2GP-PLYP-D3(BJ)": 8.67}, {"member": "e⁻ + Ir(CO)4 → Ir(CO)3⁺ + CO + 2 e⁻", "note": "ωB97M-V lies 0.32 eV outside the other functionals' range for this value, so the main value is unsure. In smaller compounds of transition metals where it did so, CCSD(T) usually lay towards the others.", "ωB97M-V": 8.86, "PBE0-D3(BJ)": 9.34, "r²SCAN-D4": 9.59, "B2GP-PLYP-D3(BJ)": 9.18}, {"member": "e⁻ + Ni(CO)4 → Ni(CO)3⁺ + CO + 2 e⁻", "note": "ωB97M-V is 0.96 eV from CCSD(T) for this value, so the main value is unsure. CCSD(T) is unsure, since its triples move it by 1.55 eV for this value. Its own record has more doubts.", "ωB97M-V": 8.54, "PBE0-D3(BJ)": 8.99, "r²SCAN-D4": 10.04, "B2GP-PLYP-D3(BJ)": 11.23, "CCSD(T)": 9.5}, {"member": "e⁻ + Pd(CO)4 → Pd(CO)3⁺ + CO + 2 e⁻", "ωB97M-V": 8.5, "PBE0-D3(BJ)": 8.8, "r²SCAN-D4": 9.19, "B2GP-PLYP-D3(BJ)": 9.1}, {"member": "e⁻ + Pt(CO)4 → Pt(CO)3⁺ + CO + 2 e⁻", "note": "ωB97M-V lies 0.33 eV outside the other functionals' range for this value, so the main value is unsure. In smaller compounds of transition metals where it did so, CCSD(T) usually lay towards the others.", "ωB97M-V": 8.98, "PBE0-D3(BJ)": 9.31, "r²SCAN-D4": 9.53, "B2GP-PLYP-D3(BJ)": 9.4}], "agreement": {"margin": 0.05, "all methods": {"on_each_member's_sign": {"agree": 11, "disagree": 0}, "on_each_pair's_order": {"agree": 38, "disagree": 12, "too_close_to_tell": 5}}, "PBE0-D3(BJ) against ωB97M-V": {"on_each_member's_sign": {"agree": 11, "disagree": 0}, "on_each_pair's_order": {"agree": 50, "disagree": 0, "too_close_to_tell": 5}, "mean_difference": 0.513, "mean_absolute_difference_as_percent_of_the_mean_size": 6.2, "mean_absolute_difference_in_changes_between_members_as_percent_of_their_mean_size": 16.8}, "r²SCAN-D4 against ωB97M-V": {"on_each_member's_sign": {"agree": 11, "disagree": 0}, "on_each_pair's_order": {"agree": 41, "disagree": 9, "too_close_to_tell": 5}, "mean_difference": 1.11, "mean_absolute_difference_as_percent_of_the_mean_size": 13.4, "mean_absolute_difference_in_changes_between_members_as_percent_of_their_mean_size": 57.6}, "B2GP-PLYP-D3(BJ) against ωB97M-V": {"on_each_member's_sign": {"agree": 11, "disagree": 0}, "on_each_pair's_order": {"agree": 42, "disagree": 8, "too_close_to_tell": 5}, "mean_difference": 0.999, "mean_absolute_difference_as_percent_of_the_mean_size": 12.0, "mean_absolute_difference_in_changes_between_members_as_percent_of_their_mean_size": 82.2}, "CCSD(T) against ωB97M-V": {"on_each_member's_sign": {"agree": 6, "disagree": 0}, "on_each_pair's_order": {"agree": 14, "disagree": 1}, "mean_difference": 0.702, "mean_absolute_difference_as_percent_of_the_mean_size": 8.6, "mean_absolute_difference_in_changes_between_members_as_percent_of_their_mean_size": 26.9}}}, {"quantity": "the threshold at 0 K of dissociative attachment, with the electron on what remains, in eV", "methods_and_checks": ["A threshold is the least energy that an electron has to bring for the parts at rest, with no barrier or resonance calculated, and a negative one means that the step gives out energy. Single points in PySCF, in a triple-zeta basis with diffuse functions (quadruple zeta for CCSD(T)), on ωB97X-D3(BJ) structures, with a shared spin–orbit shift and, unless the value is vertical, zero-point energy. A member may never have been made. Each ion has the lowest form that any start reached. Other isomers weren't searched for, and may lie lower. Thresholds of attachment aren't checked against measurements."], "members": [{"member": "e⁻ + Cr(CO)4 → Cr(CO)3⁻ + CO", "note": "ωB97M-V is 0.48 eV from CCSD(T) for this value, so the main value is unsure. CCSD(T) is unsure, since its triples move it by 0.82 eV for this value. Its own record has more doubts.", "ωB97M-V": 0.15, "PBE0-D3(BJ)": 0.11, "r²SCAN-D4": 0.36, "B2GP-PLYP-D3(BJ)": 1.62, "CCSD(T)": 0.63}, {"member": "e⁻ + W(CO)4 → W(CO)3⁻ + CO", "ωB97M-V": 0.13, "PBE0-D3(BJ)": 0.2, "r²SCAN-D4": 0.22, "B2GP-PLYP-D3(BJ)": 0.13, "CCSD(T)": -0.11}, {"member": "e⁻ + Mn(CO)4 → Mn(CO)3⁻ + CO", "note": "The methods disagree on the spin of Mn(CO)3⁻: the singlet is lower in B2GP-PLYP-D3(BJ), by up to 0.24 eV. The relaxed Mn(CO)3⁻ is taken as the triplet in every method. The double hybrid lies 1.54 eV outside the other functionals' range for this value. Either side may be wrong, as where one determinant describes a species badly. Its own record has more doubts.", "ωB97M-V": -0.06, "PBE0-D3(BJ)": -0.07, "r²SCAN-D4": 0.0, "B2GP-PLYP-D3(BJ)": 1.54, "CCSD(T)": 0.14}, {"member": "e⁻ + Fe(CO)4 → Fe(CO)3⁻ + CO", "note": "The methods disagree on the spin of Fe(CO)4: the singlet is lower in B2GP-PLYP-D3(BJ), by up to 1.11 eV. The relaxed Fe(CO)4 is taken as the triplet in every method. The methods disagree on the spin of Fe(CO)3⁻: the quartet is lower in B2GP-PLYP-D3(BJ), by up to 0.21 eV. The relaxed Fe(CO)3⁻ is taken as the doublet in every method. Its own record has more doubts.", "ωB97M-V": -0.09, "PBE0-D3(BJ)": -0.14, "r²SCAN-D4": -0.24, "B2GP-PLYP-D3(BJ)": 0.17, "CCSD(T)": -0.14}, {"member": "e⁻ + Ru(CO)4 → Ru(CO)3⁻ + CO", "ωB97M-V": 0.03, "PBE0-D3(BJ)": 0.01, "r²SCAN-D4": -0.11, "B2GP-PLYP-D3(BJ)": -0.17, "CCSD(T)": -0.12}, {"member": "e⁻ + Co(CO)4 → Co(CO)3⁻ + CO", "note": "The double hybrid lies 2.67 eV outside the other functionals' range for this value. Either side may be wrong, as where one determinant describes a species badly. In the reference determinant of B2GP-PLYP-D3(BJ), Co(CO)4 is a mixture of spins (⟨S²⟩ is 1.35, against 0.75 for a pure doublet), which makes B2GP-PLYP-D3(BJ) less sure.", "ωB97M-V": -0.2, "PBE0-D3(BJ)": -0.27, "r²SCAN-D4": -0.56, "B2GP-PLYP-D3(BJ)": -3.23}, {"member": "e⁻ + Rh(CO)4 → Rh(CO)3⁻ + CO", "ωB97M-V": -1.33, "PBE0-D3(BJ)": -1.27, "r²SCAN-D4": -1.33, "B2GP-PLYP-D3(BJ)": -1.65}, {"member": "e⁻ + Ir(CO)4 → Ir(CO)3⁻ + CO", "ωB97M-V": -1.11, "PBE0-D3(BJ)": -1.01, "r²SCAN-D4": -1.08, "B2GP-PLYP-D3(BJ)": -1.35}, {"member": "e⁻ + Ni(CO)4 → Ni(CO)3⁻ + CO", "note": "The double hybrid lies 0.70 eV outside the other functionals' range for this value. Either side may be wrong, as where one determinant describes a species badly. In the reference determinant of B2GP-PLYP-D3(BJ), Ni(CO)3⁻ is a mixture of spins (⟨S²⟩ is 0.99, against 0.75 for a pure doublet), which makes B2GP-PLYP-D3(BJ) less sure.", "ωB97M-V": 0.09, "PBE0-D3(BJ)": -0.07, "r²SCAN-D4": -0.08, "B2GP-PLYP-D3(BJ)": 0.78, "CCSD(T)": 0.24}, {"member": "e⁻ + Pd(CO)4 → Pd(CO)3⁻ + CO", "ωB97M-V": -0.23, "PBE0-D3(BJ)": -0.49, "r²SCAN-D4": -0.62, "B2GP-PLYP-D3(BJ)": -0.32}, {"member": "e⁻ + Pt(CO)4 → Pt(CO)3⁻ + CO", "ωB97M-V": -0.54, "PBE0-D3(BJ)": -0.69, "r²SCAN-D4": -0.81, "B2GP-PLYP-D3(BJ)": -0.59}], "agreement": {"margin": 0.05, "all methods": {"on_each_member's_sign": {"agree": 6, "disagree": 4, "too_close_to_tell": 1}, "on_each_pair's_order": {"agree": 41, "disagree": 11, "too_close_to_tell": 3}}, "PBE0-D3(BJ) against ωB97M-V": {"on_each_member's_sign": {"agree": 9, "disagree": 1, "too_close_to_tell": 1}, "on_each_pair's_order": {"agree": 49, "disagree": 1, "too_close_to_tell": 5}, "mean_difference": -0.0482, "mean_absolute_difference_as_percent_of_the_mean_size": 25.0, "mean_absolute_difference_in_changes_between_members_as_percent_of_their_mean_size": 23.5}, "r²SCAN-D4 against ωB97M-V": {"on_each_member's_sign": {"agree": 8, "disagree": 1, "too_close_to_tell": 2}, "on_each_pair's_order": {"agree": 48, "disagree": 2, "too_close_to_tell": 5}, "mean_difference": -0.0991, "mean_absolute_difference_as_percent_of_the_mean_size": 47.2, "mean_absolute_difference_in_changes_between_members_as_percent_of_their_mean_size": 42.5}, "B2GP-PLYP-D3(BJ) against ωB97M-V": {"on_each_member's_sign": {"agree": 8, "disagree": 2, "too_close_to_tell": 1}, "on_each_pair's_order": {"agree": 43, "disagree": 7, "too_close_to_tell": 5}, "mean_difference": 0.00818, "mean_absolute_difference_as_percent_of_the_mean_size": 200.8, "mean_absolute_difference_in_changes_between_members_as_percent_of_their_mean_size": 228.8}, "CCSD(T) against ωB97M-V": {"on_each_member's_sign": {"agree": 3, "disagree": 2, "too_close_to_tell": 1}, "on_each_pair's_order": {"agree": 7, "disagree": 2, "too_close_to_tell": 6}, "mean_difference": 0.065, "mean_absolute_difference_as_percent_of_the_mean_size": 230.9, "mean_absolute_difference_in_changes_between_members_as_percent_of_their_mean_size": 265.0}}}]}